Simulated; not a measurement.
{"formula": "TlAlVF6", "space_group": "Imma", "property": "band gap", "method": {"name": "HSE06, without phonons or spin–orbit coupling, but for the values that name the coupling", "program": "dft", "known_error": "In our tests on 44 magnetic insulators of 3d metals, HSE06 missed the measured gap, mostly an edge of absorption, by 0.7 eV on average, and was usually too wide."}, "notes": ["HSE06's band edges were sought on its k-mesh, at points where the ground state's bands lie at or near their edges, and where its own levels pointed to a narrower gap. So a place that symmetry doesn't fix is usually taken from those bands, and is only rough.", "Excitations within a partly filled d shell can absorb light far below this gap.", "That is with the moments along c, and is only an estimate, since a magnet's band edges may be other states in the two methods.", "Coordinates of k are in the reciprocal axes of the conventional cell.", "The remaining notes are on the crystal's structure and ground state.", "r²SCAN+U can choose the wrong magnetic order, or give one to a crystal that really has none."], "values": {"band_gap_eV": 2.65, "gap_type": "direct", "valence_top_at": "near k = (0.67, 0, 0)", "conduction_bottom_at": "near k = (0.67, 0, 0)", "least_direct_gap_eV": 2.65, "band_gap_with_spin_orbit_eV": 2.29, "sizes_of_the_largest_moments_within_atomic_spheres_μB": {"V": 2.27}}, "structure": {"cell": {"a": 7.106, "b": 7.177, "c": 10.053}, "sites": [["Tl", "4e", 0, 0.25, 0.6315], ["Al", "4c", 0.25, 0.25, 0.25], ["V", "4a", 0, 0, 0], ["F", "4e", 0, 0.25, 0.2847], ["F", "4e", 0, 0.25, 0.8976], ["F", "16j", 0.2206, 0.0726, 0.1263]], "relaxed_in": "r²SCAN+U (U = 1 eV on V)", "starting_structure": "a calculated one from the Alexandria database"}, "ground_state": {"method": "r²SCAN+U", "program": "dft", "energy_above_hull_meV_per_atom": 0, "band_gap_eV": 1.71, "band_gap_with_spin_orbit_eV": 1.35, "magnetic_order": "antiferromagnetic"}, "notes_on_the_results": {"notes": ["The valence bands are as high at the zone-boundary point k = (0, 0, 1), to within 0.01 eV.", "The gap with spin–orbit coupling is HSE06's, less the 0.36 eV that the coupling takes from the gap in r²SCAN+U on this structure."]}, "run_times": {"this_property": ["HSE06 single point with band energies (18 atoms, 3×3×3 k-mesh, bands at 4 k-points, spin-polarised): 34 s on 16 vCPUs (Intel Xeon)."]}}